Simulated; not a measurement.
{"formula": "Na2In2As3", "space_group": "C2/m", "property": "plasma frequency and Fermi velocity", "method": {"name": "r²SCAN+rVV10", "program": "The DFT code and BoltzTraP2 26.3.1", "known_error": "In our tests on 28 metals, its plasma frequencies missed the measured ones by 13% in the median and were mostly too high, most of all in the magnets Fe and FeSn, at 1.7 and 2.6 times the measured."}, "notes": ["BoltzTraP2 interpolated the bands from 9898 irreducible k-points. The sums over the Fermi surface are at 300 K, without spin–orbit coupling. The plasma frequency is Drude's, unscreened. All electrons are taken to have one mean free path λ, which isn't calculated. Correlations that make electrons heavier are left out."], "caution": "Some of these results are doubtful; see the notes after them.", "values": {"plasma_frequency_eV": 0.89, "rms_fermi_velocity_1e5_m_per_s": 2.27, "resistivity_times_mean_free_path_1e-16_ohm_m2": 171, "lowest_plasma_frequency_eV": 0.25, "highest_plasma_frequency_eV": 1.3, "resistivity_times_mean_free_path_along_best_axis_1e-16_ohm_m2": 79.4, "resistivity_times_mean_free_path_along_worst_axis_1e-16_ohm_m2": null}, "structure": {"cell": {"a": 16.499, "b": 4.388, "c": 12.056, "beta": 127.99}, "sites": [["Na", "4i", 0.1106, 0, 0.4771], ["Na", "4i", 0.2264, 0, 0.8207], ["In", "4i", 0.0983, 0, 0.1671], ["In", "4i", 0.4539, 0, 0.2024], ["As", "4i", 0.1234, 0, 0.9684], ["As", "4i", 0.3423, 0, 0.676], ["As", "4i", 0.4141, 0, 0.3829]], "relaxed_in": "r²SCAN+rVV10", "starting_structure": "a calculated one from the Alexandria database"}, "ground_state": {"method": "r²SCAN+rVV10", "program": "dft", "energy_above_hull_meV_per_atom": 61, "magnetic_order": "none"}, "notes_on_the_results": {"notes": ["The plasma frequency is 1.30 eV along b, 0.80 at 3° from c and 0.25 at 3° from the normal to the bc plane, with a root mean square of 0.89. On their own k-mesh, these sums have 0.15 states per eV and atom at the Fermi level.", "The resistivity times λ is 79.4 × 10⁻¹⁶ Ω m² along b, 228 at 3° from c and 1800 at 3° from the normal to the bc plane, with a harmonic mean of 171. A product of over 999 isn't given as a value, since it is only rough, and the k-mesh's noise can make it far too low.", "In this method it has few carriers, whose number rests on a slight overlap of the bands, so these figures are only rough.", "The remaining notes are on the crystal's structure and ground state.", "The ground state's bands, in r²SCAN+rVV10, touch or overlap only slightly, and that functional can close a real gap."]}, "run_times": {"this_property": ["r²SCAN+rVV10 single point with band energies, 16 runs (14 atoms, 135 k-points): from 9 s (bands at 69 k-points) to 3.9 min (bands at 1,777 k-points) on 16 vCPUs, summing to 27 min.", "BoltzTraP2, band interpolation and Boltzmann transport, 4 runs (14 atoms, 4 bands): from 2 s (457 irreducible k-points) to 6 s (1,226 irreducible k-points) on 4 vCPUs (AMD EPYC), summing to 14 s.", "BoltzTraP2, band interpolation and Boltzmann transport, 2 runs (14 atoms, 4 bands): 28 s (3,554 irreducible k-points) and 4.1 min (9,898 irreducible k-points) on 32 vCPUs.", "Together these used 9.7 vCPU-hours."]}}